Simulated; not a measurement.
{"material": "amorphous N₃₁H₂₆Si₂₃C₂₀ at 2.621 g/cm³", "nominal_atomic_percent": {"C": 20.0, "H": 26.0, "N": 31.0, "Si": 23.0}, "how_its_cells_were_made": "Learned potentials (NEPs) cooled 6 melts of about 122 atoms (starting temperature 4000 K) at 8.8 to 35 K/ps, at the stated density. Of several coolings of each, the amorphous one of lowest energy was annealed by the learned potential PET-MAD. The amorphous ones were 6 from NEP89. VASP, in r²SCAN+rVV10 without spin, then relaxed each glass's atoms at 0 K. Springs hindered gas molecules from forming while it was hot. The density is an input. So fast a quench leaves far more dangling bonds than a real film has, and the composition may really crystallise or unmix.", "remarks": ["Some of these results are doubtful; see the notes after them."], "cell": "Number 2 of 6. One cell's values scatter about the glass's.", "atoms_in_the_cell": {"C": 25, "H": 32, "N": 38, "Si": 28}, "structure": {"method": "A learned potential's quench, last relaxed in r²SCAN+rVV10 by our DFT code.", "cubic_cell_side_angstrom": 10.151, "positions_angstrom": {"C": [[5.65, 2.74, 4.77], [4.35, 6.92, 2.95], [3.07, 0.55, 2.53], [1.36, 8.71, 9.82], [2.07, 3.79, 9.16], [2.43, 3.92, 0.47], [0.52, 6.98, 1.03], [0.28, 0.68, 9.44], [3.63, 5.66, 3.38], [2.59, 2.6, 1.12], [5.47, 4.09, 4.64], [5.13, 3.82, 9.39], [0.66, 9.85, 0.4], [5.39, 3.75, 7.9], [4.37, 0.97, 6.84], [2.55, 5.16, 1.01], [1.52, 7.39, 0.27], [2.43, 5.36, 2.49], [4.13, 0.92, 8.25], [4.52, 4.42, 3.49], [1.73, 9.2, 8.58], [2.66, 6.39, 0.11], [2.8, 2.09, 2.36], [9.64, 6.54, 1.63], [2.59, 8.74, 7.55]], "H": [[1.86, 4.52, 2.9], [0.37, 2.37, 0.66], [5.43, 0.91, 6.58], [9.09, 8.56, 9.58], [3.16, 5.07, 6.22], [4.47, 3.63, 7.33], [1.16, 4.37, 8.96], [6.06, 3.74, 9.93], [5.12, 4.48, 1.46], [9.78, 0.33, 2.65], [3.65, 7.61, 2.46], [1.31, 0.15, 1.15], [3.11, 0.95, 8.61], [3.61, 6.91, 0.34], [2.82, 4.16, 8.47], [6.12, 4.81, 5.09], [0.37, 6.33, 8.31], [6.01, 2.89, 7.65], [9.96, 9.51, 0.99], [4.46, 3.05, 9.76], [6.02, 0.9, 8.77], [4.69, 4.8, 9.62], [1.75, 6.21, 2.64], [2.55, 1.82, 0.35], [1.45, 7.99, 3.36], [5.13, 6.72, 2.23], [4.41, 8.08, 8.27], [1.83, 2.76, 8.89], [3.18, 5.8, 4.36], [3.89, 1.86, 6.41], [2.74, 9.31, 0.88], [2.74, 6.1, 9.22]], "N": [[8.55, 3.88, 8.6], [5.6, 1.06, 1.8], [0.07, 3.55, 4.08], [6.06, 4.96, 7.46], [7.83, 1.71, 0.25], [5.88, 6.97, 5.55], [7.62, 0.55, 5.09], [1.98, 0.53, 5.35], [8.37, 6.2, 6.72], [7.57, 6.54, 9.29], [0.16, 1.03, 3.15], [5.67, 9.3, 3.86], [7.31, 7.22, 1.91], [7.84, 2.53, 3.02], [5.91, 8.88, 0.2], [7.69, 4.49, 1.03], [3.4, 5.97, 6.69], [7.86, 9.91, 2.32], [9.95, 3.08, 1.15], [3.41, 9.95, 1.3], [1.19, 0.31, 8.33], [8.07, 5.26, 3.77], [3.49, 8.37, 5.22], [4.7, 1.9, 4.26], [8.2, 9.04, 9.76], [8.34, 8.03, 4.52], [0.84, 7.21, 5.84], [5.48, 4.32, 2.4], [0.32, 2.26, 6.7], [9.78, 9.67, 6.17], [5.07, 0.82, 9.14], [7.35, 8.73, 7.2], [5.22, 7.45, 8.25], [0.85, 8.76, 3.63], [8.1, 3.29, 5.85], [8.14, 1.21, 7.76], [2.65, 3.43, 5.32], [0.15, 4.71, 6.17]], "Si": [[5.07, 6.3, 7.0], [7.35, 2.2, 4.82], [6.72, 8.11, 8.85], [8.18, 10.09, 6.62], [8.68, 0.64, 9.32], [0.83, 0.66, 6.65], [7.14, 4.21, 2.65], [3.37, 3.01, 3.88], [10.15, 8.45, 5.06], [9.06, 4.45, 4.98], [1.05, 3.38, 5.56], [8.91, 2.73, 7.28], [9.79, 2.59, 2.79], [3.21, 9.77, 6.19], [1.57, 0.19, 3.68], [8.03, 6.13, 0.72], [8.58, 3.32, 0.14], [2.52, 7.42, 6.37], [4.93, 0.04, 0.58], [4.89, 7.85, 4.42], [7.37, 9.5, 3.92], [7.32, 8.75, 1.15], [8.51, 6.79, 3.11], [7.27, 1.32, 1.8], [7.62, 5.31, 8.06], [7.42, 7.45, 6.03], [10.12, 6.18, 6.9], [4.79, 0.55, 3.26]]}}, "density": {"method": "It's an input.", "g_per_cm3": 2.62}, "pressure": {"method": "The static pressure at that density, in r²SCAN+rVV10 by our DFT code.", "known_error": "It was within 1.5 GPa of VASP's in 19 films. It depends on the quench, and isn't a prediction of a deposited film's stress.", "gpa": 5.1}, "thermal_conductivity": {"method": "Calculated by the harmonic theory of Allen and Feldman, in r²SCAN+rVV10 without spin, by our plane-wave PAW DFT code. That relaxed the cell's atoms again at its volume, to 0.003 eV/Å, and found its force constants by perturbation theory, at 500 eV and the k-point (¼, ¼, ¼). They were interpolated to 4×4×4 wavevectors, with the long-ranged forces of the Born charges. A mode's diffusivity sums its couplings to the others by the heat flux, and we gave that sum's delta function a Gaussian's standard deviation of 2 meV, which is four spacings of the lower half of the modes. The modes have Bose–Einstein statistics, and the structure is frozen at every temperature. Anharmonicity, the long free paths of sound waves, any electrons' heat and a film's interfaces are left out.", "known_error": "It failed its check, and can read far too low. For 17 films of silicon nitride, silicon and carbon at room temperature, it gave a median 0.7 of the measured value, and 0.4 to 1.0 for eight in ten. It told them apart no better than one constant does. Hydrogenated silicon came out at a third of the measured value, and a bulk diamond-like carbon at under a tenth. Three carbon films read 0.8 to 1.5 at room temperature, and 0.4 to 0.9 at 100 K.", "cautions": ["Some of these results are doubtful; see the notes after them."], "at_300_k_w_per_m_k": 1.09, "along_x_y_and_z_at_300_k_w_per_m_k": [0.967, 1.23, 1.06], "by_temperature_w_per_m_k": {"100 K": 0.419, "150 K": 0.661, "200 K": 0.845, "250 K": 0.982, "300 K": 1.09, "400 K": 1.22, "500 K": 1.3, "600 K": 1.36}, "notes_on_the_results": {"cautions": ["In this cell, halving or doubling the Gaussian changes the value at 100 K by 13%."]}}, "dielectric_response": {"method": "Perturbation theory in r²SCAN+rVV10 by our DFT code, on a shifted 2×2×2 mesh, with the ions' part from the harmonic modes at Γ. One soft mode can dominate that part in a cell.", "known_error": "These weren't checked against measurements, and defect levels in a quenched cell's gap can inflate them. In 16 cells the electronic constant was a median 7% above that of a method in VASP, and the static one 11%.", "electronic_dielectric_constant": 4.69, "static_dielectric_constant": 8.01, "mean_born_charges_e": {"C": -0.2, "H": 0.15, "N": -2.37, "Si": 3.23}}, "notes_on_the_results": {"remarks": ["The cells together hold free molecules, which a real film might lose: 1 CH4."]}, "run_times": ["r²SCAN+rVV10 relaxation, perturbation theory with a field and Allen–Feldman sums in our DFT code (123 atoms): 730 s on 16 vCPUs (AMD EPYC)."]}